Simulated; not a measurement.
{"formula": "Rb3Mn2Br7", "space_group": "I4/mmm", "property": "magnetocrystalline anisotropy and orbital moments", "method": {"name": "r²SCAN with spin–orbit coupling, in the projected form, by second variation", "program": "dft", "known_error": "On insulators with first-row d³ or high-spin d⁵ ions in our tests, it missed the measured anisotropy by up to 0.35 meV per magnetic atom. On eight of those in the DFT code, second variation missed by up to 0.13 meV, which was half of that crystal's measured value, and gave the wrong sign for one with a tiny anisotropy. r²SCAN has no unique form for spins that can tilt. On 60 random magnets with small cells, in the DFT code but with older PAW data and coarser k-meshes, the spin–orbit part in its multicollinear form, which we trust less, differed from the projected form's by a median of 21%, and had the other sign for 6. In the projected form, second variation came within 10% of self-consistent runs for 56 of the 58 of those that had both."}, "notes": ["Spin–orbit coupling is added to the collinear state by second variation. In r²SCAN the spin moments within atomic spheres are Mn ±4.44 μB. This calculation leaves out the U, so its moments and gap differ from the ground state's. Without spin–orbit coupling, and on a rough k-mesh, the gap is about 3.5 eV.", "The anisotropy is for 0 K, and includes the dipolar energy. We haven't tested the orbital moments against measurements.", "The remaining notes are on the crystal's structure and ground state.", "In our tests on five chlorides and bromides, the gap in r²SCAN with a U was up to 1.5 eV too narrow.", "r²SCAN+U+rVV10 can choose the wrong magnetic order, or give one to a crystal that really has none."], "caution": "Some of these results are doubtful; see the notes after them.", "values": {"anisotropy_constant_MJ_per_m3": -0.018, "anisotropy_energy_meV_per_magnetic_atom": -0.022, "easy_plane_at_right_angles_to": "c", "direction_is_clear_of_the_known_error": false, "orbital_moments_μB": {"spins along c": {"Mn": 0.013}, "spins along [1 −1 0]": {"Mn": 0.014}}}, "structure": {"cell": {"a": 5.323, "c": 27.362}, "sites": [["Rb", "2a", 0, 0, 0], ["Rb", "4e", 0, 0, 0.1803], ["Mn", "4e", 0, 0, 0.4001], ["Br", "2b", 0, 0, 0.5], ["Br", "4e", 0, 0, 0.3039], ["Br", "8g", 0, 0.5, 0.0949]], "relaxed_in": "r²SCAN+U+rVV10 (U = 1.7 eV on Mn)", "starting_structure": "a calculated one from the Materials Project"}, "ground_state": {"method": "r²SCAN+U+rVV10", "program": "dft", "energy_above_hull_meV_per_atom": 11, "magnetic_order": "antiferromagnetic"}, "notes_on_the_results": {"notes": ["In the calculated order, spins are opposed in all of the Mn–Mn pairs at 5.32 Å and in all at 5.46 Å. The real crystal's pattern can be another.", "The spins come out lying in the plane at right angles to c. Along c they cost 0.0219 meV per magnetic atom more, so K = −0.0181 MJ/m³. K is less than semilocal functionals usually miss by in an insulator, so which direction is easier isn't settled. The order has less symmetry than the crystal, and this is for the domain whose spins are reversed by the shortest step along [1 −1 1] and kept by that along [111].", "In meV per magnetic atom, the energy along [1 −1 0] less that along c is made of −0.0319 from spin–orbit coupling in second variation and +0.0100 from the dipolar fields between the atoms (without a sample's shape). Half the change in each element's spin–orbit energy is Rb +0.0004, Mn −0.0216, Br −0.0098. That splits what two elements cause together equally between them, and would add up to the first part if second order were exact.", "Orbital moments are means over a site's atoms, projected on orthogonalised (Löwdin) atomic orbitals, in second variation, and positive where parallel to the atom's spin.", "The dipolar part is summed over the spin density of the run without spin–orbit coupling. It leaves out each atom's field on itself, taking an atom to be all the points that lie nearest to it. With touching spheres as the atoms, it would be +0.0103 meV per magnetic atom, in place of +0.0100.", "In its projected form, r²SCAN sees the spin density only along the direction that is being tested, so a tilt of the spins away from that direction has no exchange field.", "The finest k-mesh has 120 points, with a smearing of 0.05 eV. The directions are compared by their free energies at that smearing. The PAW data and the cutoff, of 528 eV, are the defaults of the DFT code."]}, "run_times": {"this_property": ["r²SCAN single point (24 atoms, 15 k-points, spin-polarised): 35 s on 8 vCPUs (Intel Xeon).", "NumPy and SciPy, dipolar sum over the spin density: 26 s on 8 vCPUs (Intel Xeon).", "r²SCAN single point with force-theorem magnetic anisotropy, continued from the converged state, 2 runs (24 atoms, 15 k-points, spin-polarised): 2.1 min and 5.0 min (120-point k-mesh for the non-self-consistent bands) on 8 vCPUs (Intel Xeon).", "Together these used 65 vCPU-minutes."]}}